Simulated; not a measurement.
{"formula": "K2NaLiO2", "space_group": "Ibam", "property": "orbital make-up of the electronic states", "method": {"name": "r²SCAN, with Löwdin's projections of the states", "program": "our DFT code", "known_error": "In our tests on 61 crystals, our DFT code and VASP agreed within 0.05 eV on a centre and 1 point on a share nine times in ten, but another choice of orbitals often changes a share by 10 to 60% of itself, and typically moves a centre by 0.1 eV, or by 0.3 for an early metal's d and 0.7 for a metal's p."}, "notes": ["Our DFT code projects the states on free atoms' orbitals, made orthogonal by Löwdin's method, and our own script averages over energy, so counts and shares are approximate.", "A shell's centre is the mean energy of the middle 80% of its filled states, over all its element's atoms, and its marks are the means around their 10% and 90% points. Its count includes its share of the bonds, so a formally empty shell has one too.", "What a shell has below the lowest energy that is counted, as in the 2s bands of N, O and F, is left out, so its count can be short.", "Energies are from the valence-band top, and states are counted down to −12 eV, or −17 for K 3p. A shell may have gaps between its marks, so its centre is a mean and needn't be a level. Weight in a distant band can pull a mark far out, and the centre too.", "The shares of the highest filled and the lowest empty state are means over any states that are degenerate with them. Those within 0.3 eV can differ, since a flatter band nearby can outweigh that state.", "The remaining notes are on the crystal's structure and ground state.", "The gap in r²SCAN is typically 20 to 30% too narrow, by our tests."], "caution": "Some of these results are doubtful; see the notes after them.", "structure": {"cell": {"a": 5.483, "b": 12.019, "c": 5.309}, "sites": [["K", "8j", 0.2264, 0.3233, 0], ["Na", "4a", 0, 0, 0.25], ["Li", "4b", 0.5, 0, 0.25], ["O", "8j", 0.2202, 0.5926, 0]], "relaxed_in": "r²SCAN", "starting_structure": "a calculated one from the Alexandria database"}, "values": {"filled_shells": {"K 3p": {"electrons_per_atom": 6.0, "centre_eV": -13.5, "lower_mark_eV": -13.9, "upper_mark_eV": -13.2}, "O 2p": {"electrons_per_atom": 5.4, "centre_eV": -0.65, "lower_mark_eV": -1.3, "upper_mark_eV": -0.2}}, "shares_within_0.3_eV_of_the_valence_band_top_percent": {"O 2p": 95, "the rest": 5}, "shares_within_0.3_eV_of_the_conduction_band_bottom_percent": {"O 2p": 6, "the rest": 94}, "shares_of_the_highest_filled_state_percent": {"O 2p": 97, "the rest": 3}, "shares_of_the_lowest_empty_state_percent": {"O 2p": 3, "the rest": 97}}, "ground_state": {"method": "r²SCAN", "program": "our DFT code", "energy_above_hull_meV_per_atom": 32, "magnetic_order": "none"}, "notes_on_the_results": {"notes": ["The highest energy at which K 3p holds most of the states is −13.05 eV, and the next band begins 11.45 eV above that.", "The rest of the states lies in shells that aren't named, such as most elements' outer s, or in no orbital, as between the atoms. At the conduction-band bottom it is so large that the named shells are a poor description. Most metals' empty p shells aren't projected on, so their neighbours' counts and shares take in part of that weight."]}, "run_times": {"this_property": ["Our DFT code, r²SCAN single point with density of states (12 atoms, 5×5×5 k-mesh, 12×12×12 k-mesh for the density of states): 9 s on 16 vCPUs (AMD EPYC)."]}}